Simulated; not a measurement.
{"formula": "VWO4", "space_group": "Cmcm", "property": "relaxed structure and formation energy", "method": {"name": "r²SCAN+U (U = 1 eV on V and 3 eV on W)", "program": "dft", "known_error": "On oxides and halides with a U in our tests, it missed measured formation enthalpies by 0.03 eV per atom and volumes by 1% on average. Its competing phases and elements may have used any of our builds. Put on one zero, their energies agreed within 0.13 meV per atom in nine of ten, but about one magnetic run in fifty ended in another state."}, "notes": ["The values with spin–orbit coupling rest on a further run, with no atom moved and the spins started along c. All the others leave it out.", "The hull is built from a list of measured and predicted phases of these elements, in the same method. Most of those were relaxed by a learned potential and then loosely by DFT, which in a few left the potential's cell as it was.", "The energies of the metals with a U, and of O₂, F₂ and Cl₂, each have a shift that is fitted to measured formation enthalpies.", "A label such as O1 counts that element's sites, in the structure's order.", "The formation energy is relative to V's fitted energy, W's fitted energy and O₂'s fitted energy.", "The formation energy isn't corrected for spin–orbit coupling.", "The gap in r²SCAN+U may be too narrow, but a U on Mo or W can also open a gap in a crystal that is really a metal.", "The magnetic orders were compared without spin–orbit coupling, which is strong on W, and can change which is lowest.", "r²SCAN+U can choose the wrong magnetic order, or give one to a crystal that really has none.", "With a U, an order of the d orbitals can distort a crystal far more than it really does."], "caution": "Some of these results are doubtful; see the notes after them.", "values": {"formation_energy_eV_per_atom": -2.334, "energy_above_hull_meV_per_atom": 0, "band_gap_eV": 0.83, "density_g_per_cm3": 7.58, "volume_Å3_per_atom": 10.91, "magnetic_order": "ferromagnetic", "kind_of_order_is_decided_in_this_method": null, "net_moment_μB_per_formula_unit": 3.0, "band_gap_with_spin_orbit_eV": 0.81, "dimensions_of_bonding": 3, "is_polar": false, "nearest_neighbours_Å": {"W–O": 1.87, "V–O": 1.98}, "neighbours": {"V": "6 O (2 at 1.98, 2 at 2.03 and 2 at 2.06 Å) [VO₆ octahedron, angles 79 to 101°]", "W": "6 O (1 at 1.87, 1 at 1.95 and 4 at 2.02 Å) [WO₆ octahedron, angles 78 to 102°]", "O1": "1 W at 1.87 Å and 2 V at 2.06 Å", "O2": "1 W at 1.95 Å and 2 V at 2.03 Å", "O3": "1 V at 1.98 Å and 2 W at 2.02 Å"}, "shortest_distances_of_other_pairs_Å": {"V–V": 3.15, "W–W": 3.15, "V–W": 3.56}, "lowest_mixture_of_other_formulas": [{"formula": "V2WO6", "space_group": "P4_2/mnm", "share_of_atoms": 0.75, "formation_energy_eV_per_atom": -2.421, "structure_is_from": "the Materials Project"}, {"formula": "WO2", "space_group": "P4_2/mnm", "share_of_atoms": 0.25, "formation_energy_eV_per_atom": -1.988, "structure_is_from": "the Materials Project"}], "energy_above_that_mixture_meV_per_atom": -21}, "structure": {"cell": {"a": 6.491, "b": 6.414, "c": 6.291}, "sites": [["V", "4a", 0, 0, 0], ["W", "4c", 0, 0.4977, 0.25], ["O", "4c", 0, 0.2065, 0.25], ["O", "4c", 0, 0.801, 0.25], ["O", "8e", 0.3052, 0, 0]], "relaxed_in": "r²SCAN+U (U = 1 eV on V and 3 eV on W)", "before_relaxation": {"source": "a guess, made by putting other elements into another crystal's structure, and relaxing or resizing it with learned potentials", "space_group": "Cmmm", "cell": {"a": 6.424, "b": 6.517, "c": 3.1}, "sites": [["V", "2a", 0, 0, 0], ["W", "2c", 0.5, 0, 0.5], ["O", "4h", 0.2044, 0, 0.5], ["O", "4i", 0, 0.302, 0]]}}, "notes_on_the_results": {"notes": ["A learned potential took the first steps in at least one of the crystal's relaxations, and DFT finished the one that gave this structure. The crystal may be unstable against a distortion of lower symmetry.", "The crystal's structure is within 0.1 Å of space group Cmmm.", "The starting structure has space group Cmmm with 6 atoms in the primitive cell.", "Through its 6 O, V shares edges with 2 V, and corners with 8 W. Through its 6 O, W shares edges with 2 W, and corners with 8 V.", "Another structure of this formula, one from our own calculations in space group C2/m, lies 17 meV per atom above the crystal.", "The relaxed crystal is itself among the listed phases, one built by analogy with a form of CrWO₄.", "Occupations of the d shells' natural orbitals, out of 1 for each spin, with U = 1 eV on V and 3 eV on W: V, majority 0.99, 0.95, 0.29, 0.21, 0.14 and minority 0.21, 0.19, 0.09, 0.07, 0.05; W, majority 0.97, 0.40, 0.37, 0.35, 0.29 and minority 0.36, 0.34, 0.25, 0.24, 0.13.", "The electrons with a U may settle in several states, and this is the lowest that a search found in this cell. The orbitals with a U have less symmetry than the starting structure, and the atoms were free to follow.", "Whether the band gap is direct is left open, since the calculated cell is nearly 2 copies of a smaller one, whose bands it folds together.", "A U works against bonds between atoms of Mo or W, and favours moments in their place. In our tests the U stretched the Mo–Mo pairs of four halides 0.6 to 0.7 Å beyond their measured lengths, which r²SCAN alone missed by 0.2 to 0.3. It stretched two other crystals' by 0.2, and left several as they were. In this crystal, atoms of Mo or W have moments, and their polyhedra share edges or faces. Not all such neighbours really bond. But if these do, their moments, their couplings and the gap may be false, and a form with shorter bonds may be more stable. An oxide may also seem much more stable than it is: of 36 with such moments, the U lowered the energy above the hull in 28, and by over 100 meV per atom in 11.", "The search for the ground state also went on from the structure and moments of another calculation of this crystal, which had ended lower than its usual starts, and whose times aren't counted here. That calculation began from its own structure, in space group Cmcm, which may have been a measured one.", "An antiferromagnet with a longer period may be lower."]}, "run_times": {"relaxation_and_ground_state": ["The learned potential PET-OMat, first guess at the structure, which DFT may not use (6 atoms): 10 s on 4 vCPUs (AMD EPYC).", "r²SCAN+U single point, 20 runs: from 4 s (6 atoms, 72 k-points, spin-polarised, light settings) to 22 s (12 atoms, 64 k-points, spin-polarised) on 4 vCPUs, summing to 3.7 min.", "r²SCAN+U single point, 11 runs (spin-polarised): from 4 s (12 atoms, 36 k-points, light settings) to 20 s (24 atoms, 144 k-points) on 16 vCPUs, summing to 2.1 min.", "r²SCAN+U search for the lowest filling of the orbitals, 3 runs (spin-polarised, light settings): from 5 s (6 atoms, 54 k-points) to 2.2 min (12 atoms, 24 k-points) on 4 vCPUs (AMD EPYC), summing to 2.7 min.", "r²SCAN+U search for the lowest filling of the orbitals (12 atoms, 32 k-points, spin-polarised, light settings): 6 s on 16 vCPUs (Intel Xeon).", "r²SCAN+U relaxation, 2 runs (spin-polarised, 6 steps): 15 s (6 atoms, 300 k-points) and 16 s (12 atoms, 4×4×4 k-mesh) on 4 vCPUs (AMD EPYC).", "r²SCAN+U relaxation, 8 runs (spin-polarised): from 9 s (12 atoms, 72 k-points, 4 steps) to 2.7 min (12 atoms, 150 k-points, 10 steps) on 16 vCPUs, summing to 6.0 min.", "r²SCAN+U single point with band energies, 3 runs (12 atoms, spin-polarised): from 11 s (300 k-points, bands at 156 k-points) to 20 s (300 k-points, bands at 26 k-points) on 16 vCPUs (Intel Xeon), summing to 49 s.", "r²SCAN+U+SOC single point with band energies (12 atoms, 96 k-points, bands at 15 k-points): 51 s on 16 vCPUs (Intel Xeon).", "Together these used 3.1 vCPU-hours."]}}